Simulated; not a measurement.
{"conductor": "Ir (fcc)", "boundary": "Σ3 (111)[1-10] symmetric tilt boundary (the coherent twin)", "disorientation_deg": 60, "series": ["The resistance of grain boundaries in Ir (fcc): symmetric tilt about [1-10]", "The resistance of grain boundaries in Ir (fcc): symmetric tilt about [11-2]", "The resistance of grain boundaries in Ir (fcc): twist on (111)", "The resistance of grain boundaries in Ir (fcc): the misorientation of the (111) twin, on other planes through [1-10]", "The resistance of the Σ3 (111)[1-10] symmetric tilt boundary in cubic conductors"], "method": "Landauer transmission at zero bias between two semi-infinite perfect crystals, from plane-wave PAW DFT in our DFT code, in r²SCAN, PBEsol, LAK (the meta-GGA of Lebeda, Aschebrock and Kümmel) and PBEsol+SOC (with spin–orbit coupling), all on one structure. The junction's potential comes from a slab of 23 atoms, with about 15 Å or more of each crystal, k-points that span 38 Å or more, a Gaussian smearing of 0.1 eV and no search for lower electronic states. The program then solved that slab again with Fermi–Dirac occupations at 300 K, on k-points that it chose for an error of 1% in the resistance (252 inequivalent ones in r²SCAN, where the table of runs counts the first run's). Each crystal's potential comes from a bulk run of its own. The plane waves fade out smoothly around 570 eV in r²SCAN, 330 eV in PBEsol, 570 eV in LAK and 330 eV in PBEsol+SOC. The conductance per area, G, is averaged over the electrons' energies at 300 K, with the atoms at rest, and is summed over 1,411 inequivalent k-points in r²SCAN, which the program refined. With G₁ and G₂ the perfect crystals' ballistic conductances, the specific resistance is 1/G − (1/G₁ + 1/G₂)/2, a formula that takes the arriving electrons' directions to be randomised. 1 fΩ m² is 10⁻¹⁵ Ω m².", "structure_found_by": "The clean boundary is flat, ordered and at 0 K. 3,887 trials on interatomic potentials, ranked by the learned potential PET-MAD, proposed its forms. r²SCAN relaxed the best in a periodic bicrystal, whose boundaries are about 13 Å apart, and this is the lowest that ended soundly, or the simplest that ties with it. It was then set between two perfect crystals at r²SCAN's lattice, which were held at the offset of that bicrystal's grains, and r²SCAN relaxed the 20 Å between them again, in a slab with about 7 Å or more of each.", "tests": "On 15 ordered grain boundaries in 11 conductors, 25 Å of each crystal in the slab changed the resistance by at most 0.5%. Relaxing a region about 10 Å thicker around each of those boundaries changed its resistance by at most 2%. As a second code, SIESTA with TBtrans repeated 200 of our smaller ordered boundaries in PBEsol, on the same structures and by the same formula. Of those, 95 had a guest, and 183 were drawn at random. It gave no result on 2 more. Our DFT code's whole resistance differed from SIESTA's by a median 1.3%, and by at most 20%.", "lab_check": "This method missed its lab check. As a share of what measured polycrystals show for each boundary crossed, which is itself uncertain by up to twofold, the median resistance of clean coincidence boundaries was about 90% in Al, 20% in Cu and 20% in Ni. Against less certain measurements it was about 50% in Au and 80% in Mo. Aluminium's coherent twin resisted 9 times as much as in its one measurement, in each of two programs. Earlier studies by this method missed too, as real boundaries in bulk metals resisted more than the calculated ones.", "results": {"r²SCAN": {"specific_resistance_fOhm_m2": 0.0969, "conductance_per_fOhm_m2": 1.601, "perfect_crystal's_ballistic_conductance_per_fOhm_m2": 1.89, "percent_of_channels_reflected": 15.5, "program's_estimate_of_the_k_sum's_error_in_the_conductance_percent": 0.2}, "PBEsol": {"specific_resistance_fOhm_m2": 0.0956, "conductance_per_fOhm_m2": 1.62, "perfect_crystal's_ballistic_conductance_per_fOhm_m2": 1.92, "percent_of_channels_reflected": 15.5, "program's_estimate_of_the_k_sum's_error_in_the_conductance_percent": 0.2}, "LAK": {"specific_resistance_fOhm_m2": 0.0989, "conductance_per_fOhm_m2": 1.571, "perfect_crystal's_ballistic_conductance_per_fOhm_m2": 1.86, "percent_of_channels_reflected": 15.5, "program's_estimate_of_the_k_sum's_error_in_the_conductance_percent": 0.2}, "PBEsol+SOC": {"specific_resistance_fOhm_m2": 0.139, "conductance_per_fOhm_m2": 1.45, "perfect_crystal's_ballistic_conductance_per_fOhm_m2": 1.82, "percent_of_channels_reflected": 20.1, "program's_estimate_of_the_k_sum's_error_in_the_conductance_percent": 0.3}}, "range_across_methods_as_percent_of_their_mean": 40.2, "resistivity_that_one_such_boundary_across_a_line_every_10_nm_would_add_uOhm_cm": {"r²SCAN": 0.969, "PBEsol": 0.956, "LAK": 0.989, "PBEsol+SOC": 1.39}, "copper_calculated_likewise": {"boundary": "Σ3 (111)[1-10] symmetric tilt boundary", "specific_resistance_fOhm_m2": {"r²SCAN": 0.0266, "PBEsol": 0.0287, "LAK": 0.0271}, "this_boundary's_over_that": {"r²SCAN": 3.6, "PBEsol": 3.3, "LAK": 3.6}}, "the_boundary": {"about": "In r²SCAN, for the clean boundary in the periodic bicrystal. A bond joins atoms within 3.28 Å. An atom is disturbed if its neighbours lie, as a root mean square, over a tenth of the shortest bond from their places in either grain. So small an energy is sensitive to the k-points. ", "lattice_constants_A": [3.845, 3.845, 3.845], "energy_J_m2": 0.236, "excess_volume_A3_per_A2": 0.0, "repeat's_area_A2": 6.4, "the_boundary's_plane_is": "a mirror", "disturbed_atoms_per_nm2": 15.6, "net_bonds_missing_per_nm2": 0.0, "shortest_distances_A": {"bicrystal": {"Ir–Ir": 2.71}, "bulk": {"Ir–Ir": 2.72}}}, "its_electrons": {"method": "r²SCAN", "percent_reflected_at_0.15_eV_below_the_Fermi_level_at_it_and_0.15_eV_above": [17, 15, 15], "least_and_most_Bader_charge_e": {"between_the_crystals": {"Ir": [-0.02, 0.01]}, "in_the_lower_crystal": {"Ir": 0.0}}}, "structure": {"repeat_in_the_plane_A": [[2.7188, 0.0, 0.0], [1.3594, 2.3546, 0.0]], "lower_crystal": {"fills_the_heights_below_A": 3.332, "vectors_A": [[1.3594, -2.3546, 0.0], [2.7188, 0.0, 0.0], [1.3594, -0.7849, 2.2199]], "atoms_A": [["Ir", 0.68, 1.177, 6.662]]}, "atoms_between_A": [["Ir", 2.039, 1.962, 4.447], ["Ir", 0.68, 1.177, 6.666], ["Ir", 2.039, 0.392, 8.889], ["Ir", 2.039, 1.962, 11.096], ["Ir", 0.68, 1.177, 13.323], ["Ir", 2.039, 1.962, 15.55], ["Ir", 2.039, 0.392, 17.757], ["Ir", 0.68, 1.177, 19.98], ["Ir", 2.039, 1.962, 22.199]], "upper_crystal": {"fills_the_heights_above_A": 23.314, "vectors_A": [[-1.3594, 2.3546, 0.0], [-2.7188, 0.0, 0.0], [-1.3594, 0.7849, 2.2199]], "atoms_A": [["Ir", 0.68, 1.177, 19.985]]}}, "run_times": ["r²SCAN relaxation between two leads, in our DFT code (15 atoms): 10 s on 16 vCPUs (AMD EPYC).", "r²SCAN transmission in our DFT code (23 atoms): 179 s on 32 vCPUs (AMD EPYC).", "PBEsol transmission in our DFT code (23 atoms): 85 s on 32 vCPUs (AMD EPYC).", "LAK transmission in our DFT code (23 atoms): 230 s on 32 vCPUs (AMD EPYC).", "PBEsol+SOC transmission in our DFT code (23 atoms): 54 s on one H200."]}